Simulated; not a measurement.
{"series": "A free film of a compound in the phase zinc blende (F-43m) with (110) faces, 10 layers of cations thick, in a 2×2 cell, at its crystal's own lattice, with 3 × (HF taken up) on each face of the cell", "what_changes": "the compound", "about": "These values are gathered from the members' own records, and the series may have further members that aren't given here. A pair of members is compared in the methods that have both. The methods disagree on it if two put it in opposite orders, each by more than any stated margin, and it's otherwise too close to tell if one is within that margin. Signs are counted likewise. A percentage is null where the mean size is within the margin. Agreement between methods doesn't show that they're right.", "quantities": [{"quantity": "the mean surface energy of its two faces, against free HF at 0 K, in J/m²", "methods_and_checks": ["Single points, in VASP unless another code is named, on r²SCAN+rVV10 structures that the learned potential PET-MAD searched, at 0 K with static nuclei. One-shot HSE06 is HSE06's energy and levels on r²SCAN+rVV10's orbitals, without self-consistency. It hasn't been checked against measurements. A search with twice the effort, from another seed, found a lower form, by over 0.02 J/m², in 3 of 34 films with an ending or moved ions that keep their phase. The largest gain was 0.09 J/m², or 8% of their mean surface energy. The records give the forms so found, but a film with no such start may have missed as much."], "members": [{"member": "AlN", "r²SCAN+rVV10": -0.362, "r²SCAN": -0.488, "PBEsol": -0.358, "LDA": -0.48, "one-shot HSE06": -0.399}, {"member": "GaN", "r²SCAN+rVV10": -0.01, "r²SCAN": -0.159, "PBEsol": -0.092, "LDA": -0.167, "one-shot HSE06": -0.121}, {"member": "ZnO", "r²SCAN+rVV10": -0.168, "r²SCAN": -0.274, "PBEsol": -0.224, "LDA": -0.305, "one-shot HSE06": -0.29}], "agreement": {"margin": 0.02, "all methods": {"on_each_member's_sign": {"agree": 2, "disagree": 0, "too_close_to_tell": 1}, "on_each_pair's_order": {"agree": 3, "disagree": 0}}, "r²SCAN against r²SCAN+rVV10": {"on_each_member's_sign": {"agree": 2, "disagree": 0, "too_close_to_tell": 1}, "on_each_pair's_order": {"agree": 3, "disagree": 0}, "mean_difference": -0.127, "mean_absolute_difference_as_percent_of_the_mean_size": 70.6, "mean_absolute_difference_in_changes_between_members_as_percent_of_their_mean_size": 12.2}, "PBEsol against r²SCAN+rVV10": {"on_each_member's_sign": {"agree": 2, "disagree": 0, "too_close_to_tell": 1}, "on_each_pair's_order": {"agree": 3, "disagree": 0}, "mean_difference": -0.0447, "mean_absolute_difference_as_percent_of_the_mean_size": 26.3, "mean_absolute_difference_in_changes_between_members_as_percent_of_their_mean_size": 24.4}, "LDA against r²SCAN+rVV10": {"on_each_member's_sign": {"agree": 2, "disagree": 0, "too_close_to_tell": 1}, "on_each_pair's_order": {"agree": 3, "disagree": 0}, "mean_difference": -0.137, "mean_absolute_difference_as_percent_of_the_mean_size": 76.3, "mean_absolute_difference_in_changes_between_members_as_percent_of_their_mean_size": 11.1}, "one-shot HSE06 against r²SCAN+rVV10": {"on_each_member's_sign": {"agree": 2, "disagree": 0, "too_close_to_tell": 1}, "on_each_pair's_order": {"agree": 3, "disagree": 0}, "mean_difference": -0.09, "mean_absolute_difference_as_percent_of_the_mean_size": 50.0, "mean_absolute_difference_in_changes_between_members_as_percent_of_their_mean_size": 24.1}}}, {"quantity": "the film's energy over the compound's usual crystal, against free HF at 0 K, in meV per cation", "methods_and_checks": ["Single points, in VASP unless another code is named, on r²SCAN+rVV10 structures that the learned potential PET-MAD searched, at 0 K with static nuclei. One-shot HSE06 is HSE06's energy and levels on r²SCAN+rVV10's orbitals, without self-consistency. It hasn't been checked against measurements. A search with twice the effort, from another seed, found a lower form, by over 0.02 J/m², in 3 of 34 films with an ending or moved ions that keep their phase. The largest gain was 0.09 J/m², or 8% of their mean surface energy. The records give the forms so found, but a film with no such start may have missed as much."], "members": [{"member": "AlN", "r²SCAN+rVV10": -13.1, "r²SCAN": -33.9, "PBEsol": -15.4, "LDA": -35.3, "one-shot HSE06": -15.7}, {"member": "GaN", "r²SCAN+rVV10": 11.8, "r²SCAN": -14.7, "PBEsol": -4.6, "LDA": -18.4, "one-shot HSE06": -3.7}, {"member": "ZnO", "r²SCAN+rVV10": -13.6, "r²SCAN": -32.4, "PBEsol": -27.0, "LDA": -42.3, "one-shot HSE06": -30.2}], "agreement": {"margin": 3.0, "all methods": {"on_each_member's_sign": {"agree": 2, "disagree": 1}, "on_each_pair's_order": {"agree": 2, "disagree": 0, "too_close_to_tell": 1}}, "r²SCAN against r²SCAN+rVV10": {"on_each_member's_sign": {"agree": 2, "disagree": 1}, "on_each_pair's_order": {"agree": 2, "disagree": 0, "too_close_to_tell": 1}, "mean_difference": -22.0, "mean_absolute_difference_as_percent_of_the_mean_size": 171.7, "mean_absolute_difference_in_changes_between_members_as_percent_of_their_mean_size": 30.3}, "PBEsol against r²SCAN+rVV10": {"on_each_member's_sign": {"agree": 2, "disagree": 1}, "on_each_pair's_order": {"agree": 2, "disagree": 0, "too_close_to_tell": 1}, "mean_difference": -10.7, "mean_absolute_difference_as_percent_of_the_mean_size": 83.4, "mean_absolute_difference_in_changes_between_members_as_percent_of_their_mean_size": 55.5}, "LDA against r²SCAN+rVV10": {"on_each_member's_sign": {"agree": 2, "disagree": 1}, "on_each_pair's_order": {"agree": 2, "disagree": 0, "too_close_to_tell": 1}, "mean_difference": -27.0, "mean_absolute_difference_as_percent_of_the_mean_size": 210.6, "mean_absolute_difference_in_changes_between_members_as_percent_of_their_mean_size": 31.5}, "one-shot HSE06 against r²SCAN+rVV10": {"on_each_member's_sign": {"agree": 2, "disagree": 1}, "on_each_pair's_order": {"agree": 2, "disagree": 0, "too_close_to_tell": 1}, "mean_difference": -11.6, "mean_absolute_difference_as_percent_of_the_mean_size": 90.1, "mean_absolute_difference_in_changes_between_members_as_percent_of_their_mean_size": 55.1}}}, {"quantity": "the film's gap, in eV", "methods_and_checks": ["Single points, in VASP unless another code is named, on r²SCAN+rVV10 structures that the learned potential PET-MAD searched, at 0 K with static nuclei. One-shot HSE06 is HSE06's energy and levels on r²SCAN+rVV10's orbitals, without self-consistency. The crystals' ionisation energies in HSE06, one-shot or self-consistent, against 9 from photoemission on oxides and GaN: 7% off on average (our mark is 10%), and 3 are too large in size; the changes between them are 71% off (mark 50%), and 24 of 27 go the right way. This missed our marks. A search with twice the effort, from another seed, found a lower form, by over 0.02 J/m², in 3 of 34 films with an ending or moved ions that keep their phase. The largest gain was 0.09 J/m², or 8% of their mean surface energy. The records give the forms so found, but a film with no such start may have missed as much. With hydrogen on the faces, the levels depend on which of several nearly tied arrangements is lowest. In 33 of our first 94 watered films with several forms, those within 0.1 eV of each other differed by over 0.5 eV in the vacuum's step, and by up to 1.9 eV, or 30% of an ionisation energy. One-shot gaps are wider than self-consistent ones by 10% in TiO2, 32% in CeO2, and within 5% of them in our other compounds that had both."], "members": [{"member": "AlN", "r²SCAN+rVV10": 3.12, "one-shot HSE06": 3.83}, {"member": "GaN", "r²SCAN+rVV10": 1.96, "one-shot HSE06": 2.91}, {"member": "ZnO", "r²SCAN+rVV10": 1.45, "one-shot HSE06": 2.78}], "agreement": {"margin": 0.05, "one-shot HSE06 against r²SCAN+rVV10": {"on_each_member's_sign": {"agree": 3, "disagree": 0}, "on_each_pair's_order": {"agree": 3, "disagree": 0}, "mean_difference": 0.997, "mean_absolute_difference_as_percent_of_the_mean_size": 45.8, "mean_absolute_difference_in_changes_between_members_as_percent_of_their_mean_size": 37.1}}}, {"quantity": "the crystal's ionisation energy through the film's faces, as their mean, in eV", "methods_and_checks": ["Single points, in VASP unless another code is named, on r²SCAN+rVV10 structures that the learned potential PET-MAD searched, at 0 K with static nuclei. One-shot HSE06 is HSE06's energy and levels on r²SCAN+rVV10's orbitals, without self-consistency. The crystals' ionisation energies in HSE06, one-shot or self-consistent, against 9 from photoemission on oxides and GaN: 7% off on average (our mark is 10%), and 3 are too large in size; the changes between them are 71% off (mark 50%), and 24 of 27 go the right way. This missed our marks. A search with twice the effort, from another seed, found a lower form, by over 0.02 J/m², in 3 of 34 films with an ending or moved ions that keep their phase. The largest gain was 0.09 J/m², or 8% of their mean surface energy. The records give the forms so found, but a film with no such start may have missed as much. With hydrogen on the faces, the levels depend on which of several nearly tied arrangements is lowest. In 33 of our first 94 watered films with several forms, those within 0.1 eV of each other differed by over 0.5 eV in the vacuum's step, and by up to 1.9 eV, or 30% of an ionisation energy. One-shot gaps are wider than self-consistent ones by 10% in TiO2, 32% in CeO2, and within 5% of them in our other compounds that had both."], "members": [{"member": "AlN", "r²SCAN+rVV10": 7.99, "one-shot HSE06": 8.56}, {"member": "GaN", "r²SCAN+rVV10": 7.45, "one-shot HSE06": 7.99}, {"member": "ZnO", "r²SCAN+rVV10": 6.48, "one-shot HSE06": 7.53}], "agreement": {"margin": 0.05, "one-shot HSE06 against r²SCAN+rVV10": {"on_each_member's_sign": {"agree": 3, "disagree": 0}, "on_each_pair's_order": {"agree": 3, "disagree": 0}, "mean_difference": 0.72, "mean_absolute_difference_as_percent_of_the_mean_size": 9.9, "mean_absolute_difference_in_changes_between_members_as_percent_of_their_mean_size": 33.8}}}, {"quantity": "the energy of the change from the bare film, against free HF at 0 K, in eV for each (HF taken up)", "methods_and_checks": ["Single points, in VASP unless another code is named, on r²SCAN+rVV10 structures that the learned potential PET-MAD searched, at 0 K with static nuclei. One-shot HSE06 is HSE06's energy and levels on r²SCAN+rVV10's orbitals, without self-consistency. It hasn't been checked against measurements. A search with twice the effort, from another seed, found a lower form, by over 0.02 J/m², in 3 of 34 films with an ending or moved ions that keep their phase. The largest gain was 0.09 J/m², or 8% of their mean surface energy. The records give the forms so found, but a film with no such start may have missed as much."], "members": [{"member": "AlN", "r²SCAN+rVV10": -3.483, "r²SCAN": -3.4, "PBEsol": -3.155, "LDA": -3.443, "one-shot HSE06": -3.203}, {"member": "GaN", "r²SCAN+rVV10": -2.704, "r²SCAN": -2.609, "PBEsol": -2.42, "LDA": -2.729, "one-shot HSE06": -2.453}, {"member": "ZnO", "r²SCAN+rVV10": -1.834, "r²SCAN": -1.737, "PBEsol": -1.532, "LDA": -1.828, "one-shot HSE06": -1.6}], "agreement": {"margin": 0.03, "all methods": {"on_each_member's_sign": {"agree": 3, "disagree": 0}, "on_each_pair's_order": {"agree": 3, "disagree": 0}}, "r²SCAN against r²SCAN+rVV10": {"on_each_member's_sign": {"agree": 3, "disagree": 0}, "on_each_pair's_order": {"agree": 3, "disagree": 0}, "mean_difference": 0.0917, "mean_absolute_difference_as_percent_of_the_mean_size": 3.4, "mean_absolute_difference_in_changes_between_members_as_percent_of_their_mean_size": 0.8}, "PBEsol against r²SCAN+rVV10": {"on_each_member's_sign": {"agree": 3, "disagree": 0}, "on_each_pair's_order": {"agree": 3, "disagree": 0}, "mean_difference": 0.305, "mean_absolute_difference_as_percent_of_the_mean_size": 11.4, "mean_absolute_difference_in_changes_between_members_as_percent_of_their_mean_size": 2.7}, "LDA against r²SCAN+rVV10": {"on_each_member's_sign": {"agree": 3, "disagree": 0}, "on_each_pair's_order": {"agree": 3, "disagree": 0}, "mean_difference": 0.007, "mean_absolute_difference_as_percent_of_the_mean_size": 0.9, "mean_absolute_difference_in_changes_between_members_as_percent_of_their_mean_size": 3.9}, "one-shot HSE06 against r²SCAN+rVV10": {"on_each_member's_sign": {"agree": 3, "disagree": 0}, "on_each_pair's_order": {"agree": 3, "disagree": 0}, "mean_difference": 0.255, "mean_absolute_difference_as_percent_of_the_mean_size": 9.5, "mean_absolute_difference_in_changes_between_members_as_percent_of_their_mean_size": 2.8}}}, {"quantity": "the mean surface stress, in N/m", "methods_and_checks": ["Single points, in VASP unless another code is named, on r²SCAN+rVV10 structures that the learned potential PET-MAD searched, at 0 K with static nuclei. One-shot HSE06 is HSE06's energy and levels on r²SCAN+rVV10's orbitals, without self-consistency. It hasn't been checked against measurements. A search with twice the effort, from another seed, found a lower form, by over 0.02 J/m², in 3 of 34 films with an ending or moved ions that keep their phase. The largest gain was 0.09 J/m², or 8% of their mean surface energy. The records give the forms so found, but a film with no such start may have missed as much."], "members": [{"member": "AlN", "r²SCAN+rVV10": -1.04}, {"member": "GaN", "r²SCAN+rVV10": -0.57}, {"member": "ZnO", "r²SCAN+rVV10": 0.98}]}]}